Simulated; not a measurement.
{"formula": "Ba2Mg4Sn3Sb", "space_group": "P-4m2", "property": "Mössbauer parameters", "of": {"nucleus": "121Sb"}, "method": {"name": "r²SCAN", "program": "dft", "known_error": "In our tests its isomer shifts missed 16 measured ones by 0.5 mm/s on average, and its quadrupole couplings missed 83 measured ones of various elements, three of them Sb's, by 10% in the median."}, "notes": ["The parameters are for atoms at rest. Velocities are for the γ ray of 37.13 keV. The coupling is eQVzz, for the ground level's tabulated quadrupole moment Q of −543 mb (Stone, IAEA, INDC(NDS)-0833, 2021).", "The isomer shift is against InSb, from the density at the nucleus by a straight line that is fitted to the measured shifts of 16 sites. In our tests that line put InSb itself at +0.47 mm/s, and not at zero. How well it ranks similar crystals hasn't been tested.", "Spin–orbit coupling is left out, which can move the gradients at and beside Sn and Sb. In our tests it moved some heavy elements' by next to nothing, and Bi's in Bi₂Se₃ by over half."], "values": {"sites": {"Sb": {"isomer_shift_mm_per_s": -0.89, "quadrupole_coupling_mm_per_s": 9.95, "Vzz_1e21_V_per_m2": -22.7, "asymmetry": 0, "Vzz_axis": "along c"}}}, "structure": {"cell": {"a": 4.973, "c": 11.91}, "sites": [["Ba", "2g", 0, 0.5, 0.2531], ["Mg", "1a", 0, 0, 0], ["Mg", "1b", 0.5, 0.5, 0], ["Mg", "2g", 0, 0.5, 0.6301], ["Sn", "1c", 0.5, 0.5, 0.5], ["Sn", "2g", 0, 0.5, 0.865], ["Sb", "1d", 0, 0, 0.5]], "relaxed_in": "r²SCAN", "starting_structure": "a calculated one from the Alexandria database"}, "ground_state": {"method": "r²SCAN", "program": "dft", "energy_above_hull_meV_per_atom": 67, "magnetic_order": "none"}, "notes_on_the_results": {"notes": ["By Löwdin's projections, Sb's valence shell holds 1.76 s and 3.99 p electrons, of which the p orbital along the axis of Vzz holds 1.51 electrons, and the two across it 1.24 each on average. These counts move charge from anions to cations, so they compare only between sites with like neighbours, and to about 0.03 electron. In our tests such counts followed large changes of a gradient, but not always those of about 10%. In a few test crystals an s electron was worth about −19 mm/s of shift, and a p electron +1."]}, "run_times": {"this_property": ["r²SCAN single point with electric field gradients, 2 runs (10 atoms): 14 s (648 k-points) and 26 s (1,352 k-points) on 16 vCPUs (AMD EPYC).", "r²SCAN single point (10 atoms, 294 k-points): 38 s on 4 vCPUs (AMD EPYC).", "Together these used 13 vCPU-minutes."]}}